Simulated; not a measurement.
{"formula": "ZrTi2Se4", "space_group": "C2/m", "property": "band gap", "method": {"name": "HSE06, without phonons or spin–orbit coupling", "program": "dft", "known_error": "In our tests HSE06 left no gap in two magnets that are measured to have one of about 1 eV or more."}, "notes": ["The calculation keeps the crystal's symmetry, so it could miss a gap that needs orbitals or charges to order, or atoms to pair.", "The remaining notes are on the crystal's structure and ground state.", "Without a U, r²SCAN can turn an insulating sulfide or selenide with moments into a metal, as r²SCAN did GaV₄S₈ in our tests, though most such metals had no gap in HSE06 either.", "r²SCAN can give a metal moments that are too large, or that the real one lacks, and can choose the wrong order."], "caution": "Some of these results are doubtful; see the notes after them.", "structure": {"cell": {"a": 13.911, "b": 3.688, "c": 6.583, "beta": 117.8}, "sites": [["Zr", "2a", 0, 0, 0], ["Ti", "4i", 0.2508, 0, 0.2953], ["Se", "4i", 0.1172, 0, 0.4606], ["Se", "4i", 0.361, 0, 0.0269]], "relaxed_in": "r²SCAN", "starting_structure": "a calculated one from the Alexandria database"}, "values": {"band_gap_eV": 0.0, "sizes_of_the_largest_moments_within_atomic_spheres_μB": {"Ti": 0.97, "Zr": 0.18}}, "ground_state": {"method": "r²SCAN", "program": "dft", "energy_above_hull_meV_per_atom": 37, "band_gap_eV": 0.0, "magnetic_order": "ferromagnetic"}, "notes_on_the_results": {"notes": ["It isn't counted as a half-metal in HSE06: the minority spin has a gap of 0.11 eV, but the Fermi level lies at or beyond its lower edge.", "HSE06's state is the lower of two that were found with the d or f orbitals filled differently, by 7 meV per atom."]}, "run_times": {"this_property": ["HSE06 single point with band energies, 3 runs (7 atoms, 108 k-points, spin-polarised): from 89 s to 1.7 min (both of those: bands at 11 k-points) on 16 vCPUs (AMD EPYC), summing to 4.7 min.", "PBEsol+U single point, 2 runs (7 atoms, 16 k-points, spin-polarised): 6 s each on 4 vCPUs (AMD EPYC).", "PBEsol+U search for the lowest filling of the orbitals (7 atoms, 16 k-points, spin-polarised, light settings): 50 s on 4 vCPUs (AMD EPYC).", "Together these used 80 vCPU-minutes."]}}